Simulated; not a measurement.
{"formula": "Sr2BiAlO6", "space_group": "P2_1/c", "property": "effective masses", "method": {"name": "r²SCAN without spin–orbit coupling or phonons, as the bare bands' conductivity masses, averaged over each edge's carriers at 300 K", "program": "The DFT code and BoltzTraP2 26.3.1", "known_error": "In our tests against HSE06 with spin–orbit coupling, r²SCAN's mean masses were 8% off for the electrons of 12 semiconductors and 13% off for the holes of nine, which were mostly too light."}, "notes": ["A carrier's mass is the harmonic mean over directions.", "The distance to the next band is the least at one k-point, among the states within 0.1 eV of the edge.", "Spin–orbit coupling on its heavy atoms can change the masses markedly.", "Coordinates of k are in the reciprocal axes of the conventional cell.", "The remaining notes are on the crystal's structure and ground state.", "The gap in r²SCAN is typically 20 to 30% too narrow, by our tests."], "values": {"electron_mass_mₑ": 0.52, "electron_masses_by_direction_mₑ": {"along b": 0.45, "at 7° from the normal to the ab plane": 0.54, "at 7° from a": 0.58}, "electron_density_of_states_mass_mₑ": 0.51, "effective_density_of_conduction_states_at_300_K_per_cm3": 9.1e+18, "conduction_bottom_at": "Γ", "distance_to_the_next_conduction_band_eV": 1.54, "hole_mass_mₑ": 1.8, "hole_masses_by_direction_mₑ": {"along b": 1.6, "along a": 1.8, "normal to the ab plane": 2.2}, "hole_density_of_states_mass_mₑ": 4.9, "effective_density_of_valence_states_at_300_K_per_cm3": 2.7e+20, "valence_top_at": "zone-boundary point k = (0.5, 0.5, −0.5)", "distance_to_the_next_valence_band_eV": 0.0}, "structure": {"cell": {"a": 5.636, "b": 5.608, "c": 9.721, "beta": 125.3}, "sites": [["Sr", "4e", 0.2544, 0.0162, 0.751], ["Bi", "2a", 0, 0, 0], ["Al", "2d", 0.5, 0, 0.5], ["O", "4e", 0.2053, 0.0057, 0.2605], ["O", "4e", 0.2669, 0.7176, 0.0288], ["O", "4e", 0.3122, 0.2373, 0.029]], "relaxed_in": "r²SCAN", "starting_structure": "a calculated one from the Alexandria database"}, "ground_state": {"method": "r²SCAN", "program": "dft", "energy_above_hull_meV_per_atom": 21, "magnetic_order": "none"}, "notes_on_the_results": {"notes": ["The valence band comes within 0.02 eV of its top at Γ too.", "Two bands meet at the valence top, to within 5 meV."]}, "run_times": {"this_property": ["r²SCAN single point with band energies, 6 runs (20 atoms, 36 k-points): from 11 s (bands at 67 k-points) to 17 s (bands at 320 k-points) on 16 vCPUs (AMD EPYC), summing to 89 s.", "r²SCAN single point with band energies (20 atoms, 36 k-points, bands at 1 k-point): 16 s on 4 vCPUs (AMD EPYC).", "BoltzTraP2, band interpolation and Boltzmann transport (20 atoms, 8 bands, 692 irreducible k-points): 31 s on 4 vCPUs (AMD EPYC).", "Together these used 27 vCPU-minutes."]}}